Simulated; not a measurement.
{"formula": "Y4Sc2C3S3", "space_group": "C2/c", "property": "relaxed structure and formation energy", "method": {"name": "r²SCAN", "program": "dft", "known_error": "On compounds other than oxides and halides in our tests, it missed measured formation enthalpies by 0.06 eV per atom and volumes by 1.6% on average. Its competing phases and elements may have used any of our builds. Put on one zero, their energies agreed within 0.13 meV per atom in nine of ten, but about one magnetic run in fifty ended in another state."}, "notes": ["A learned potential took the relaxation's first steps, and DFT finished it. No distortion of lower symmetry was looked for, except any that an order of spins or orbitals brings, so the crystal may be unstable against one.", "The hull is built from a list of measured and predicted phases of these elements, in the same method. Most of those were relaxed by a learned potential and then loosely by DFT, which in a few left the potential's cell as it was.", "In our tests the cohesive energies of 22 transition metals missed by 0.4 eV per atom on average, and a compound carries its elements' errors in proportion.", "A label such as Y1 counts that element's sites, in the structure's order.", "Our list of phases has no other structure of this formula, so none was compared."], "caution": "Some of these results are doubtful; see the notes after them.", "values": {"formation_energy_eV_per_atom": -1.492, "energy_above_hull_meV_per_atom": 51, "cohesive_energy_eV_per_atom": 6.18, "band_gap_eV": 0.28, "gap_is_direct": false, "least_direct_gap_eV": 0.62, "density_g_per_cm3": 4.45, "volume_Å3_per_atom": 17.95, "magnetic_order": "none", "dimensions_of_bonding": 3, "is_polar": false, "nearest_neighbours_Å": {"Sc–C": 2.35, "Y–C": 2.48, "Sc–S": 2.77}, "neighbours": {"Y1 and Y2": "3 C at 2.48 to 2.56 Å, 3 S at 2.81 Å, 4 Sc at 3.31 to 3.64 Å and 6 Y at 3.40 to 3.63 Å [YC₃S₃ octahedron, angles 83 to 95°]", "Sc": "3 C (2 at 2.35 and 1 at 2.44 Å), 3 S (1 at 2.77 and 2 at 2.78 Å), 1 Sc at 3.20 Å and 8 Y at 3.31 to 3.64 Å [ScC₃S₃ octahedron, angles 77 to 97°]", "C1": "2 Sc at 2.44 Å and 4 Y at 2.48 Å", "C2": "2 Sc at 2.35 Å and 4 Y (2 at 2.49 and 2 at 2.56 Å)", "S1 and S2": "2 Sc at 2.77 to 2.78 Å and 4 Y at 2.81 Å"}, "lowest_mixture_of_other_formulas": [{"formula": "Y2CS", "space_group": "R-3m", "share_of_atoms": 0.667, "formation_energy_eV_per_atom": -1.54, "structure_is_from": "Alexandria"}, {"formula": "Sc2CS", "space_group": "R-3m", "share_of_atoms": 0.333, "formation_energy_eV_per_atom": -1.551, "structure_is_from": "Alexandria"}], "energy_above_that_mixture_meV_per_atom": 51}, "structure": {"cell": {"a": 10.874, "b": 6.277, "c": 13.126, "beta": 105.95}, "sites": [["Y", "8f", 0.1188, 0.0842, 0.1061], ["Y", "8f", 0.215, 0.0822, 0.3939], ["Sc", "8f", 0.0496, 0.4181, 0.9029], ["C", "4c", 0.25, 0.25, 0], ["C", "8f", 0.079, 0.2631, 0.5], ["S", "4e", 0, 0.9007, 0.25], ["S", "8f", 0.159, 0.4242, 0.2503]], "relaxed_in": "r²SCAN", "before_relaxation": {"source": "a calculated one from the Open Quantum Materials Database", "space_group": "C2/c", "cell": {"a": 10.88, "b": 6.279, "c": 13.151, "beta": 105.93}, "sites": [["Y", "8f", 0.1189, 0.0842, 0.1063], ["Y", "8f", 0.2148, 0.0827, 0.3937], ["Sc", "8f", 0.0499, 0.4177, 0.9029], ["C", "4c", 0.25, 0.25, 0], ["C", "8f", 0.079, 0.263, 0.5], ["S", "4e", 0, 0.9002, 0.25], ["S", "8f", 0.1584, 0.4254, 0.2503]]}}, "notes_on_the_results": {"notes": ["With a gap as narrow as this crystal's, r²SCAN can put the wrong valley lowest, as it does in Ge.", "Through its 3 C and 3 S, each Y shares a face with 1 Y, edges with 5 Y and 4 Sc, and corners with 5 Y (Y–C/S–Y 132 to 180°) and 4 Sc. Through its 3 C and 3 S, Sc shares a face with 1 Sc, edges with 8 Y and 1 Sc, and corners with 8 Y and 1 Sc (Sc–C–Sc 180°).", "The formation energy is relative to hcp Y (ferromagnetic in r²SCAN, unlike the real metal; the moments lower that metal by about 40 meV per Y atom), hcp Sc (ferromagnetic in r²SCAN, unlike the real metal; the moments lower that metal by about 40 meV per Sc atom), graphite and orthorhombic S₈.", "No moments survive from a start with parallel spins.", "The band gap is indirect, from Γ to the zone-boundary point k = (1, 0, 0). The least direct gap lies at the zone-boundary point k = (1, 0, 0). Here k is in the reciprocal axes of the conventional cell.", "In r²SCAN, a gap as narrow as this crystal's is often half the real one, or less."]}, "run_times": {"relaxation_and_ground_state": ["The learned potential PET-MAD, first guess at the structure, which DFT may not use (24 atoms): 11 s on 4 vCPUs (AMD EPYC).", "r²SCAN single point, 3 runs (24 atoms): from 12 s (24 k-points, spin-polarised) to 19 s (100 k-points) on 16 vCPUs (AMD EPYC), summing to 50 s.", "r²SCAN relaxation (24 atoms, 50 k-points, 5 steps): 21 s on 16 vCPUs (AMD EPYC).", "r²SCAN single point with band energies, 2 runs (24 atoms, 64 k-points): 13 s (bands at 17 k-points) and 27 s (bands at 102 k-points) on 16 vCPUs (AMD EPYC).", "Together these used 30 vCPU-minutes."]}}